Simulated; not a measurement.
{"property": "capture of carriers at a defect's level", "host": "monoclinic HfO₂", "formula": "HfO2", "space_group": "P2_1/c", "defect": "W on a site of Hf next to a vacancy of O", "symbol": "W_Hf–v_O", "level": "(0/-1)", "lies_on": "site 2 of O's 2 kinds (3 Hf at a mean 2.08 Å in the crystal)", "method": "Every value is calculated by DFT, and not measured, in our plane-wave PAW DFT code. Each is under its method's name: the screened hybrid HSE06; DD-r²SCAN, which is r²SCAN with a share of 1/ε∞ = 0.22 of unscreened exact exchange; the middle-range hybrid HISS; or plain r²SCAN, whose gap is too narrow. The cell has 144 sites, on r²SCAN's lattice, with one mean-value k-point and smooth cutoffs centred on 510 eV (HSE06 and HISS) and 540 eV (DD-r²SCAN and r²SCAN). Each charge's start came from a search of many sites, shapes and spins in r²SCAN and HSE06, on an earlier build. HSE06 relaxed those starts. To find two states that a downhill path joins, one charge's structure is then given the other charge and relaxed. Each method relaxed both states at those spins, and followed each along the line through the minima, with closed shells kept unpolarised. Lower electronic states were searched for at both minima's structures, and not at the other points. The points take a looser SCF tolerance than the default, which moved a test's energy by under 0.2 meV. Where the carrier leaves its orbital on the defect, the difference of the two curves is extended as a straight line. Levels have Kumagai and Oba's correction (Phys. Rev. B 89, 195205), and count from that method's own band edges. The ions beyond the cell are added, as a second vibration that a point charge displaces, to the relaxation energies, Huang–Rhys factors, light, barriers and cross-sections. Cross-sections follow Alkauskas, Yan and Van de Walle (Phys. Rev. B 90, 075202), on each method's anharmonic curves. All take HSE06's electron–phonon coupling with the bands within 26 meV of the edge, uncorrected for the cell's charge, and a point charge's Sommerfeld factor at HSE06's harmonic mean mass. That analysis is by our own code. There is no spin–orbit coupling, dispersion term, vibrational entropy or narrowing of the gap by vibrations.", "lab_check": {"result": "This kind missed most of the marks that were set before it was compared with measurements. Only its levels passed. The figures are HSE06's, mostly for Si, Ge and GaN, and no gate oxide or silicon nitride was checked.", "levels": "Passed in HSE06 and DD-r²SCAN, and missed in the other two. 55 of 57 were found, and missed by 0.13 eV on average (10% of the gap), and by up to 0.67. DD-r²SCAN's missed by 0.13, HISS's by 0.18 and r²SCAN's by 0.28. Differences within a host missed by 0.14 eV, which is 90% of their mean size, though those over 0.2 eV had the right sign in 93% of pairs. The only three in oxides (Ga₂O₃ and ZnO) were all about 0.4 eV too shallow (34 to 71% of their depth). HSE06's gaps of GaN and AlN are 8% too narrow, and the other hybrids' 5 to 16% too wide. Oxides' gaps may be further off.", "relaxation_energies": "Missed. 20 were too large by 0.17 eV on average (53% of the measured mean), as an offset and not a factor, and the other hybrids' were larger still. In GaN about 0.07 eV of that comes from how the measured ones are defined. Changes within a host were good to 28%, and those over 0.1 eV had the right sign in 96% of pairs. Ten phonon energies were 37% too low, largely as they leave out the ions beyond the cell.", "light": "Missed. All 16 energies were too low, by 0.45 eV on average (17%; DD-r²SCAN's missed by 12% and HISS's by 11%) and by up to 1.3 in ZnO, though changes over 0.2 eV within a host all had the right sign. Ten widths in GaN were within 11% on average, but their order was unreliable.", "cross_sections": "Missed badly. 30 of 44 got a value. The 16 that release under three times their relaxation energy were off by a median factor of 10, and by up to 10⁵. The other 14 were off by a median factor of about 6,000, and by up to 10¹⁰ or more, nearly all too low, as were all 7 at attractive centres.", "barriers": "Missed. The cross-sections' own had a value for only 11, which missed by 0.02 eV on average, or as much as their size. Of the 16 classical barriers on the curves, 8 were under 0.1 eV, and the rest were 0.12 to 2.3 eV. So a high barrier or a small cross-section here doesn't show that the real capture is slow."}, "known_error": "A random sample, of 69 levels of 25 defects, was repeated in HSE06 in a cell about twice as large, at one k-point. In gaps over 2 eV the levels moved by 0.3% of the gap on average, the relaxation energies by 1.5% of their mean and the barriers by 5% of theirs. In narrower gaps those were 1.3%, 7% and 27%, the last mostly in a few cases. Cross-sections typically moved under twofold, but at worst by over 10⁵ (in Ge). By the later, fuller set of those repeats, about one in nine distances between the minima, and one in seven Huang–Rhys factors, moved by 10% or more. Searching 26 crossings in all coordinates changed their barriers by about 20% of their mean, and lowered 5 by over 0.1 eV. In a small cell, VASP's HSE06 repeated 172 sums of the two relaxation energies to 0.3% of their mean in the wider gaps, and to 0.5% in the narrower. In one more it ended in another electronic state, and was 55% higher. A barrier that rests on an extended curve is rough. Searching 61 defects again, with three times the random moves, found a lower state at 7 of their 183 stable charges (4%).", "definitions": "Q is the mass-weighted distance along the straight line from the higher charge's minimum (x = 0) to the lower's (x = 1). A charge's relaxation energy is its energy at the other's structure above its own minimum. Its phonon energy is from the cell's curvature along Q about that minimum, and its Huang–Rhys factor counts the phonons in its relaxation. A barrier on the curves is the least classical energy at which the two states meet, with the carrier at its band's edge. Tunnelling or a crossing off the line can make a real activation energy far lower, and a repulsive centre's field adds to it. Marcus's is (released − λ)²/4λ, for the mean relaxation energy λ, where the two are within twofold. A capture is inverted if it releases more than the final charge's relaxation energy. Light's energies are vertical ones, between the level and that band's edge. They're given where they lie in the gap and both charges keep the carrier on the defect, and don't show that it glows. A width is at half height, for a Gaussian. It takes one vibration along the line for all those in the cell, and so is narrower than they would give wherever soft and stiff ones both take part. A cross-section is for direct capture by many phonons alone, into one final structure, and is the coefficient over √(3kT/m), with the density-of-states mass. It leaves out capture through excited or hydrogen-like states, other vibrations, Auger capture and light, so a real one can be far larger. The carrier is taken to be in its band, though many oxides trap holes by themselves. A host's atom between the sites, with an empty site beside it, has sometimes just swung aside by about 1 Å, with its bonds whole. A small v is a vacancy.", "notes_with_values_in_HSE06_unless_they_name_another_method": ["In this host HSE06 traps a hole with no defect, about 0.11 eV from its band's edge. So a defect binds one only by as much as its level is deeper than that.", "Some of these results are doubtful; see the notes after them."], "band_gap_eV": {"HSE06": 5.72, "DD-r²SCAN": 6.58, "HISS": 6.58, "r²SCAN": 4.59}, "level_above_valence_band_eV": {"HSE06": 4.34, "DD-r²SCAN": 4.74, "HISS": 4.97, "r²SCAN": 3.55}, "distance_between_the_minima_u½Å": {"HSE06": 2.19, "DD-r²SCAN": 2.17, "HISS": 2.2, "r²SCAN": 2.14}, "longest_move_of_an_atom_Å": {"HSE06": 0.15, "DD-r²SCAN": 0.16, "HISS": 0.16, "r²SCAN": 0.15}, "part_of_each_relaxation_energy_from_ions_beyond_the_cell_eV": 0.28, "states": [{"charge": 0, "net_spin_μB": 2, "structure_in_HSE06": "One W lies 0.43 Å from a 7-fold site of Hf, with 6 O at 1.93 to 2.73 Å. A 3-fold site of O is empty, 1.71 Å from the W.", "relaxation_energy_eV": {"HSE06": 1.03, "DD-r²SCAN": 1.07, "HISS": 1.09, "r²SCAN": 0.96}, "phonon_energy_meV": {"HSE06": 36, "DD-r²SCAN": 38, "HISS": 38, "r²SCAN": 35}, "Huang_Rhys_factor": {"HSE06": 24.0, "DD-r²SCAN": 24.0, "HISS": 25.0, "r²SCAN": 23.0}}, {"charge": -1, "net_spin_μB": 3, "structure_in_HSE06": "One W lies 0.50 Å from a 7-fold site of Hf, with 5 O at 2.02 to 2.67 Å. A 3-fold site of O is empty, 1.64 Å from the W.", "relaxation_energy_eV": {"HSE06": 1.01, "DD-r²SCAN": 1.06, "HISS": 1.09, "r²SCAN": 0.91}, "phonon_energy_meV": {"HSE06": 36, "DD-r²SCAN": 37, "HISS": 37, "r²SCAN": 35}, "Huang_Rhys_factor": {"HSE06": 24.0, "DD-r²SCAN": 24.0, "HISS": 25.0, "r²SCAN": 21.0}}], "electron_capture": {"reaction": "W_Hf–v_O(0) + e⁻ → W_Hf–v_O(-1)", "centre": "neutral", "energy_released_eV": {"HSE06": 1.38, "DD-r²SCAN": 1.84, "HISS": 1.61, "r²SCAN": 1.04}, "barrier_rests_on_an_extended_curve_in": "r²SCAN", "barrier_on_the_curves_eV": {"HSE06": 0.04, "HISS": 0.07, "r²SCAN": 0.01}, "Marcus's_barrier_eV": {"HSE06": 0.03, "DD-r²SCAN": 0.14, "HISS": 0.06, "r²SCAN": 0.0}, "emitted_light_eV": {"HSE06": 0.37, "DD-r²SCAN": 0.78, "HISS": 0.52, "r²SCAN": 0.13}, "its_width_at_0_K_eV": {"DD-r²SCAN": 0.53}, "absorbed_light_that_frees_the_carrier_eV": {"HSE06": 2.41, "DD-r²SCAN": 2.91, "HISS": 2.7, "r²SCAN": 1.99}, "direct_multiphonon_cross_section_at_300_K_cm²": {"HSE06": 6.2e-15, "DD-r²SCAN": 3.7e-16, "HISS": 3e-15, "r²SCAN": 1.4e-14}, "its_range_among_the_hybrids_in_decades": 1.2, "in_HSE06": {"coupling_eV_per_u½Å": 0.033, "coupling_taken_at": "W_Hf–v_O(-1)", "Sommerfeld_factor_at_300_K": 1.0, "coefficient_at_300_K_cm³_per_s": 5.8e-08, "cross_section_cm²": {"150 K": 7.2e-15, "450 K": 5.9e-15}, "its_activation_energy_near_300_K_eV": 0.0}}, "hole_capture": {"reaction": "W_Hf–v_O(-1) + h⁺ → W_Hf–v_O(0)", "centre": "attractive", "energy_released_eV": {"HSE06": 4.34, "DD-r²SCAN": 4.74, "HISS": 4.97, "r²SCAN": 3.55}, "barrier_rests_on_an_extended_curve_in": "HSE06, DD-r²SCAN, HISS and r²SCAN", "barrier_on_the_curves_eV": {"HSE06": "over 2.5", "DD-r²SCAN": "over 2.5", "HISS": "over 2.5"}, "Marcus's_barrier_eV": {"HSE06": "over 2.5", "DD-r²SCAN": "over 2.5", "HISS": "over 2.5", "r²SCAN": 1.84}, "emitted_light_eV": {"HSE06": 3.31, "DD-r²SCAN": 3.67, "HISS": 3.88, "r²SCAN": 2.59}, "its_width_at_0_K_eV": {"HSE06": 0.53, "DD-r²SCAN": 0.54, "HISS": 0.54, "r²SCAN": 0.51}, "absorbed_light_that_frees_the_carrier_eV": {"HSE06": 5.35, "DD-r²SCAN": 5.8, "HISS": 6.05, "r²SCAN": 4.46}, "doubts_on_the_cross_section": "In HSE06 the capture releases over three times its relaxation energy, where one vibration gives far too little, and other routes usually take over. An attractive centre often captures much faster through its hydrogen-like states.", "direct_multiphonon_cross_section_at_300_K_cm²": {"HSE06": "under 1e-24", "DD-r²SCAN": "under 1e-24", "HISS": "under 1e-24", "r²SCAN": "under 1e-24"}, "in_HSE06": {"coupling_eV_per_u½Å": 0.0061, "coupling_taken_at": "W_Hf–v_O(0)", "Sommerfeld_factor_at_300_K": 15.0}}, "agreement_between_methods": {"the_level_lies": {"in the gap's upper half": "HSE06, DD-r²SCAN, HISS and r²SCAN"}, "the_lower_barrier_on_the_curves_is": {"the electron's": "HSE06, DD-r²SCAN, HISS and r²SCAN"}, "the_electron's_capture_is": {"inverted": "HSE06, DD-r²SCAN, HISS and r²SCAN"}, "the_hole's_capture_is": {"inverted": "HSE06, DD-r²SCAN, HISS and r²SCAN"}, "range_of_λ_among_the_hybrids_as_percent_of_its_mean": 7}, "atoms_in_HSE06": {"orbital_that_takes_the_carrier": "By Löwdin's projections at x = 0.5 and one k-point, which can make like atoms differ, it has 68% on W1 (mostly d), and 1% on the half of the atoms that is furthest from the defect.", "bonds_and_near_distances_that_change_most_Å_from_0_to_-1": ["O2–W1 1.942 → 2.064", "Hf1–W1 3.084 → 2.969", "O1–W1 1.930 → 2.021", "O7–W1 2.729 → 2.811", "O3–W1 2.053 → 2.129", "Hf3–O3 2.195 → 2.122", "Hf4–O1 2.092 → 2.021", "Hf2–W1 2.999 → 2.945", "Hf2–Hf1 3.947 → 3.909"], "shortest_distances_between_a_vacancy's_neighbours_Å": ["Hf–W 3.00 → 2.94 (3.31 in the perfect crystal)", "Hf–W 3.08 → 2.97 (3.41 in the perfect crystal)", "Hf–Hf 3.95 → 3.91 (3.91 in the perfect crystal)"], "columns": "atom | place at x = 0, in Å from the defect's middle | move to x = 1, in Å | moments at x = 0 and 1, in μB | Bader charges likewise", "nearest_atoms": ["W1 | -0.28 -0.26 -0.77 | -0.04 0.00 0.10 | 1.53 2.17 | 1.55 1.16", "O1 | 1.21 -1.49 -0.78 | 0.11 0.07 -0.08 | 0.06 0.09 | -1.31 -1.33", "O2 | 0.66 1.10 -1.78 | 0.03 0.02 -0.04 | 0.07 0.09 | -1.32 -1.34", "Hf1 | -0.90 1.78 1.46 | 0.01 -0.03 -0.02 | 0.05 0.11 | 2.62 2.55", "O3 | -1.96 0.72 -0.14 | -0.14 0.04 0.02 | 0.06 0.10 | -1.40 -1.41", "Hf2 | 2.04 -0.82 1.05 | -0.01 0.00 -0.03 | 0.03 0.08 | 2.60 2.57", "O4 | -1.49 -1.88 0.08 | -0.03 -0.03 0.01 | 0.03 0.05 | -1.39 -1.39", "O5 | -1.15 -1.88 -2.62 | 0.00 0.00 0.00 | 0.02 0.01 | -1.38 -1.38", "O6 | -0.10 1.03 3.25 | -0.01 0.02 0.01 | 0.00 0.00 | -1.38 -1.38", "O7 | -1.68 0.76 -2.87 | -0.02 0.01 -0.02 | 0.02 0.02 | -1.38 -1.38", "O8 | 0.84 2.81 1.71 | 0.00 0.00 0.00 | 0.00 0.00 | -1.37 -1.37", "O9 | 0.81 -2.26 1.79 | 0.01 -0.03 -0.03 | 0.00 0.01 | -1.37 -1.37", "Hf3 | -2.66 2.19 -1.60 | 0.01 -0.01 0.01 | 0.01 0.03 | 2.78 2.77", "Hf4 | 2.43 -2.99 -1.58 | -0.01 0.03 0.01 | 0.01 0.03 | 2.78 2.75"]}, "curves_in_HSE06": {"columns": "x | Q in u½Å | the cell's energy in eV above its own minimum, of W_Hf–v_O(0) | of W_Hf–v_O(-1). Brackets mark a point that the curve leaves out, as one charge's electrons are changing their state there or before it, and a dash one that wasn't obtained.", "points": ["-1.85 | -4.06 | 2.593 | –", "-1.36 | -2.97 | 1.398 | –", "-0.89 | -1.95 | 0.600 | (2.108)", "-0.43 | -0.94 | 0.141 | 1.430", "0.00 | 0.00 | 0.000 | 0.724", "0.25 | 0.55 | 0.047 | 0.412", "0.50 | 1.09 | 0.188 | 0.185", "0.75 | 1.64 | 0.421 | 0.046", "1.00 | 2.19 | 0.744 | 0.000", "1.43 | 3.14 | 1.512 | 0.141", "1.90 | 4.15 | 2.592 | 0.598", "2.38 | 5.20 | (3.960) | 1.395", "2.88 | 6.32 | – | 2.592"]}, "host_crystal": {"primitive_cell_Å": ["5.1136 0.0000 -0.0068", "0.0000 5.1816 0.0000", "-0.8647 0.0000 5.2237"], "supercell_matrix": [[-1, 2, -1], [1, 2, 1], [2, -1, -1]], "nearest_image_Å": 12.4, "means_over_directions_in_r²SCAN": {"optical_permittivity": 4.55, "static_permittivity": 17.6, "mean_longitudinal_optical_phonon_meV": 83}, "masses_of_one_band_and_valley_in_HSE06": {"electron": {"density_of_states": 1.6, "harmonic_mean": 1.3}, "hole": {"density_of_states": 3.1, "harmonic_mean": 2.7}}}, "notes_on_the_results": {"notes_with_values_in_HSE06_unless_they_name_another_method": ["This W_Hf–v_O(0) lies 0.33 eV above the lowest that was found at that charge, which lies on site 1 of O's 2 kinds (4 Hf at a mean 2.20 Å in the crystal). The level between the two charges' lowest states, which needs a change of site, is at 4.67 eV from the valence band's edge."]}, "run_times": ["HSE06 relaxation and search for lower electronic states in our DFT code, 4 runs (143 atoms): 43 to 52 s each on one H100.", "HSE06 in our DFT code: both charges' relaxations, the points of both curves, and the searches for lower electronic states (143 atoms): 314 s on one H100.", "HSE06 relaxation of the perfect supercell, and band edges in the primitive cell, in our DFT code (144 atoms): 19 s on one H200.", "HSE06 electron–phonon couplings with the band edges in our DFT code (143 atoms): 212 s on one H100.", "DD-r²SCAN in our DFT code: both charges' relaxations, the points of both curves, and the searches for lower electronic states (143 atoms): 397 s on one H100.", "DD-r²SCAN relaxation of the perfect supercell, and band edges in the primitive cell, in our DFT code (144 atoms): 17 s on one H200.", "HISS in our DFT code: both charges' relaxations, the points of both curves, and the searches for lower electronic states (143 atoms): 396 s on one H100.", "HISS relaxation of the perfect supercell, and band edges in the primitive cell, in our DFT code (144 atoms): 49 s on one H200.", "r²SCAN in our DFT code: both charges' relaxations, the points of both curves, and the searches for lower electronic states (143 atoms): 1,708 s on 32 vCPUs (AMD EPYC 9755).", "r²SCAN relaxation of the perfect supercell, and band edges in the primitive cell, in our DFT code (144 atoms): 20 s on 32 vCPUs (AMD EPYC)."]}